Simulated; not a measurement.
{"formula": "CaMg2Ni9", "space_group": "R-3m", "property": "surface energy and work function", "of": {"face": "(0 1 -1 2)", "termination": "3 Ni, with Mg at 0.18 Å beneath it as cut"}, "method": {"name": "r²SCAN on a slab", "program": "dft", "known_error": "In our r²SCAN tests on four faces of Fe and Ni, work functions were 0.25 to 1.0 eV too low, and Fe's mean surface energy matched measurement; other magnets' are untested."}, "notes": ["The slab was started in the crystal's magnetic order, and no other was tried at the face.", "The surface stress is rough: in our test on one face of a metal, it went from 0.8 to 1.9 N/m with the mesh and the thickness.", "The moments are sizes, for each element's outermost atoms, however deep those lie. Each is within a sphere whose radius is about 0.4 of its atom's shortest bond, so a change in that bond at the face changes the value by that alone.", "The cut breaks 25.1 Ni–Ni (2.39 to 2.78 Å), 20.1 Mg–Ni (2.78 to 2.84 Å), 15.1 Ca–Ni (2.78 to 3.11 Å) and 5.0 Mg–Mg (2.99 Å) bonds per nm², for the two new faces together.", "The slab is bare and stoichiometric. A learned potential (PET-OMat) chose its cut and starting positions, from which r²SCAN relaxed it. A reconstruction may have been missed, and no other thickness was tried.", "The remaining notes are on the crystal's structure and ground state.", "r²SCAN can give a metal moments that are too large, or that the real one lacks, and can choose the wrong order."], "values": {"surface_energy_J_per_m2": 1.88, "work_function_eV": 4.31, "tensile_surface_stress_averaged_over_directions_N_per_m": 1.0, "outer_atoms_move_out_from_slab_middle_A": {"Ni": -0.09}, "moment_within_spheres_of_topmost_atoms_μB": {"Ni": 0.65}, "their_moment_within_spheres_in_the_crystal_μB": {"Ni": 0.52}}, "structure": {"cell": {"a": 4.821, "c": 23.338}, "sites": [["Ca", "3a", 0, 0, 0], ["Mg", "6c", 0, 0, 0.1434], ["Ni", "3b", 0, 0, 0.5], ["Ni", "6c", 0, 0, 0.3336], ["Ni", "18h", 0.1654, 0.8346, 0.2491]], "relaxed_in": "r²SCAN", "starting_structure": "a calculated one from the Materials Project", "slab": {"atoms": 36, "thickness_A": 11.8, "surface_cell": {"a": 4.82, "b": 8.26, "gamma": 90.0}}}, "ground_state": {"method": "r²SCAN", "program": "dft", "energy_above_hull_meV_per_atom": 0, "magnetic_order": "ferromagnetic"}, "run_times": {"this_property": ["The learned potential PET-OMat, first guess at the structure, which DFT may not use (12 atoms): 10 s on 4 vCPUs (AMD EPYC).", "The learned potential PET-OMat, screening and relaxations of candidate slabs, 3 runs (at most 96 atoms): from 68 s (1 face) to 2.6 min (12 faces) on 16 vCPUs, summing to 5.3 min.", "r²SCAN relaxation in a fixed cell, 5 runs (spin-polarised, cell with vacuum): from 48 s (24 atoms, 64 k-points, 4 steps) to 5.0 min (72 atoms, 24 k-points, 4 steps) on 16 vCPUs (AMD EPYC), summing to 14 min.", "r²SCAN single point, 10 runs (spin-polarised): from 52 s (24 atoms, 144 k-points, cell with vacuum) to 8.5 min (72 atoms, 48 k-points, cell with vacuum) on 16 vCPUs (AMD EPYC), summing to 33 min.", "Together these used 14 vCPU-hours.", "These runs were for 5 cuts of its faces together."]}}